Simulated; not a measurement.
{"formula": "Ti5NbPt6", "space_group": "Cmmm", "property": "orbital make-up of the electronic states", "method": {"name": "r²SCAN, with Löwdin's projections of the states", "program": "our DFT code", "known_error": "In our tests on 61 crystals, our DFT code and VASP agreed within 0.05 eV on a centre and 1 point on a share nine times in ten, but another choice of orbitals often changes a share by 10 to 60% of itself, and typically moves a centre by 0.1 eV, or by 0.3 for an early metal's d and 0.7 for a metal's p."}, "notes": ["Our DFT code projects the states on free atoms' orbitals, made orthogonal by Löwdin's method, and our own script averages over energy, so counts and shares are approximate.", "A shell's centre is the mean energy of the middle 80% of its filled states, over all its element's atoms, and its marks are the means around their 10% and 90% points. Its count includes its share of the bonds, so a formally empty shell has one too.", "Energies are from the Fermi level, and states are counted down to −12 eV, or −17 for Ti 3d and Nb 4d. A shell may have gaps between its marks, so its centre is a mean and needn't be a level. Weight in a distant band can pull a mark far out, and the centre too.", "Densities of states are of both spins, and are converged to about 5%, except beside narrow peaks and in dips. Those at the Fermi level are averaged over about 0.1 eV, so beside a steep edge they take in its tail.", "The rest of the states lies in shells that aren't named, such as most elements' outer s, or in no orbital, as between the atoms. Most metals' empty p shells aren't projected on, so their neighbours' counts and shares take in part of that weight.", "These states are calculated without spin–orbit coupling, which would split Pt 5d.", "The remaining notes are on the crystal's structure and ground state.", "r²SCAN can give a metal moments that are too large, or that the real one lacks, and can choose the wrong order."], "caution": "The crystal's structure or ground state is in some doubt; see the notes after the results.", "structure": {"cell": {"a": 3.969, "b": 11.909, "c": 7.854}, "sites": [["Ti", "2a", 0, 0, 0], ["Ti", "4i", 0, 0.3336, 0], ["Ti", "4j", 0, 0.3352, 0.5], ["Nb", "2d", 0, 0, 0.5], ["Pt", "4l", 0, 0.5, 0.2446], ["Pt", "8n", 0, 0.1674, 0.2478]], "relaxed_in": "r²SCAN", "starting_structure": "a calculated one from the Alexandria database"}, "values": {"filled_shells": {"Ti 3d": {"electrons_per_atom": 2.9, "centre_eV": -2.09, "lower_mark_eV": -5.4, "upper_mark_eV": -0.3}, "Nb 4d": {"electrons_per_atom": 4.4, "centre_eV": -2.47, "lower_mark_eV": -5.8, "upper_mark_eV": -0.3}, "Pt 5d": {"electrons_per_atom": 8.9, "centre_eV": -4.2, "lower_mark_eV": -5.8, "upper_mark_eV": -2.3}}, "states_at_the_fermi_level_per_eV_per_atom": 0.68, "mean_states_per_eV_per_atom_in_ranges_from_the_fermi_level": {"−1.5 to 0 eV": 0.79, "−0.3 to 0 eV": 0.72, "0 to 0.3 eV": 0.68, "0 to 1.5 eV": 0.95}, "shares_at_the_fermi_level_percent": {"Ti 3d": 59, "Pt 5d": 17, "Nb 4d": 13, "the rest": 11}, "states_at_the_fermi_level_per_eV_per_atom_of_its_element": {"Ti 3d": 0.96, "Nb 4d": 1.06, "Pt 5d": 0.23}}, "ground_state": {"method": "r²SCAN", "program": "our DFT code", "energy_above_hull_meV_per_atom": 29, "magnetic_order": "ferromagnetic", "kind_of_order_is_decided_in_this_method": false}, "notes_on_the_results": {"notes": ["Within 1.5 eV of the Fermi level the density of states, per eV and atom and averaged over about 0.1 eV, is highest (1.32) at +1.25 eV. Within 1.5 eV of the Fermi level it is lowest (0.57) at the lower end of that range.", "The remaining notes are on the crystal's structure and ground state.", "The magnetic order is undecided, since the lowest states are too close to rank with confidence."]}, "run_times": {"this_property": ["Our DFT code, r²SCAN single point with density of states (12 atoms, 500 k-points, 2,601-point k-mesh for the density of states, spin-polarised): 2.0 min on 16 vCPUs (AMD EPYC)."]}}